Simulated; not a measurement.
{"formula": "Dy6Ni2Sn", "space_group": "Immm", "property": "Mössbauer parameters", "of": {"nucleus": "119Sn"}, "method": {"name": "r²SCAN", "program": "our DFT code", "known_error": "In our tests its isomer shifts missed 27 measured ones by 0.12 mm/s on average, and its splittings were typically a quarter off, and too large for tin(II)."}, "notes": ["The parameters are for atoms at rest. Velocities are for the γ ray of 23.87 keV. The splitting has the sign of eQVzz, for the excited level's tabulated quadrupole moment Q of −132 mb (Stone, IAEA, INDC(NDS)-0833, 2021). A site's number counts its element's sites in the structure's order.", "The isomer shift is against CaSnO₃ or SnO₂, from the density at the nucleus by a straight line that is fitted to the measured shifts of 27 sites. How well it ranks similar crystals hasn't been tested. Any hyperfine field from the 4f moments of Dy is left out.", "Spin–orbit coupling is left out, which can move the gradients at and beside Sn. In our tests it moved some heavy elements' by next to nothing, and Bi's in Bi₂Se₃ by over half.", "Where the asymmetry is near 1, the signs and Vzz's axis say little.", "The remaining notes are on the crystal's structure and ground state.", "Dy is calculated as trivalent, with its 4f electrons held in the core, so their moment and levels are left out. Its PAW file is pslibrary's, regenerated with an added f projector that was set by agreement with VASP.", "The ground state's values with spin–orbit coupling are our DFT code's without it, plus the changes that VASP finds in r²SCAN, since our DFT code can't add it with our PAW files that hold 4f electrons in the core."], "structure": {"cell": {"a": 9.252, "b": 9.707, "c": 10.083}, "sites": [["Dy", "8l", 0, 0.2945, 0.2292], ["Dy", "8m", 0.1907, 0, 0.1739], ["Dy", "8n", 0.2949, 0.319, 0], ["Ni", "4g", 0, 0.1461, 0], ["Ni", "4i", 0, 0, 0.3753], ["Sn", "2b", 0, 0.5, 0.5], ["Sn", "2d", 0.5, 0, 0.5]], "relaxed_in": "r²SCAN", "starting_structure": "a calculated one from the Materials Project"}, "values": {"sites": {"Sn1": {"isomer_shift_mm_per_s": 1.67, "quadrupole_splitting_mm_per_s": -0.47, "Vzz_1e21_V_per_m2": 5.43, "asymmetry": 0.48, "Vzz_axis": "along b"}, "Sn2": {"isomer_shift_mm_per_s": 1.93, "quadrupole_splitting_mm_per_s": -0.38, "Vzz_1e21_V_per_m2": 4.14, "asymmetry": 0.88, "Vzz_axis": "along b"}}, "mean_isomer_shift_mm_per_s": 1.8}, "ground_state": {"method": "r²SCAN", "program": "our DFT code", "energy_above_hull_meV_per_atom": 37, "magnetic_order_without_4f_moments": "none"}, "notes_on_the_results": {"notes": ["By Löwdin's projections, Sn1's valence shell holds 1.38 s and 3.32 p electrons, of which the p orbital along the axis of Vzz holds 1.09 electrons, and the two across it 1.12 each on average; Sn2's valence shell holds 1.37 s and 3.17 p electrons, of which the p orbital along the axis of Vzz holds 1.02 electrons, and the two across it 1.08 each on average. These counts move charge from anions to cations, so they compare only between sites with like neighbours, and to about 0.03 electron. In our tests an imbalance of under 0.2 electron followed the gradient poorly. In a few test crystals an s electron was worth about +3.6 mm/s of shift, and a p electron −0.4."]}, "run_times": {"this_property": ["Our DFT code, r²SCAN single point with electric field gradients, 2 runs (18 atoms): 29 s (6×6×6 k-mesh) and 45 s (500 k-points) on 16 vCPUs (AMD EPYC).", "Our DFT code, r²SCAN single point (18 atoms, 6×6×6 k-mesh): 31 s on 16 vCPUs (AMD EPYC).", "Together these used 28 vCPU-minutes."]}}